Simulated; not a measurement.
{"formula": "DyPtGa", "space_group": "Pnma", "property": "phonon-limited electrical resistivity", "method": {"name": "Harmonic phonons and their coupling to the electrons by linear response in r²SCAN, without spin–orbit coupling, and then the Boltzmann equation, whose result our own script scales to the converged plasma energy", "program": "our DFT code", "known_error": "In our tests it gave 0.35 to 1.6 times the measured resistivities of 37 compounds, and typically 0.85 times, but no crystal in those tests has 4f moments."}, "notes": ["The mesh of phonons stands for a supercell 12 Å wide. The electrons' smearing of 0.4 eV, with which the phonons were calculated, can hide a weak charge-density wave. For the sums over the Fermi surface, the phonons and their coupling were interpolated onto a much denser mesh.", "The resistivity that is given without an axis is the inverse of the conductivity's mean over directions, the mean free path is a mean too, and the plasma energy a root mean square.", "The mean free path isn't scaled to the converged plasma energy, and its convergence with the mesh for the Fermi surface wasn't checked. With an eighth of the points on the mesh for the Fermi surface, the resistivity comes out within 1%, and the wire's differs by under 1%. The full mesh's density of states is within 3% of the converged one. The phonons' own mesh wasn't refined. At q = (0, 0, 0.5), q = (0, 0.5, 0.5), q = (0.5, 0, 0.5) and q = (0.5, 0.5, 0.5) in the reciprocal axes of the cell that is given, where a distortion would double the primitive cell, the phonons are merely interpolated, so an instability there could be missed.", "The 4f moments of Dy, which would scatter the carriers too, are left out. Spin–orbit coupling is left out, which may matter with Pt.", "In our tests on 20 superconductors, λ in r²SCAN was typically 1.5 times the value inferred from experiment.", "The remaining notes are on the crystal's structure and ground state.", "Dy is calculated as trivalent, with its 4f electrons held in the core, so their moment and levels are left out. Its PAW file is pslibrary's, regenerated with an added f projector that was set by agreement with VASP.", "The ground state's values with spin–orbit coupling are our DFT code's without it, plus the changes that VASP finds in r²SCAN, since our DFT code can't add it with our PAW files that hold 4f electrons in the core."], "caution": "The crystal's structure or ground state is in some doubt; see the notes after the results.", "values": {"resistivity_300K_microohm_cm": 35, "resistivity_by_axis_300K_microohm_cm": {"a": 28, "b": 32, "c": 52}, "resistivity_rise_300K_percent_per_K": 0.35, "resistivity_77K_microohm_cm": 7.3, "resistivity_of_8nm_wire_along_best_of_three_axes_300K_microohm_cm": 39, "current_weighted_mean_free_path_300K_nm": 4.8, "drude_lifetime_300K_fs": 7.9, "electronic_thermal_conductivity_by_wiedemann_franz_300K_W_per_m_K": 21, "plasma_energy_eV": 4.2, "plasma_energy_by_axis_eV": {"a": 4.6, "b": 4.4, "c": 3.5}, "root_mean_square_fermi_speed_1e6_m_per_s": 0.51, "states_of_both_spins_at_fermi_level_per_eV_per_atom": 0.5, "electron_phonon_coupling_lambda": 0.53, "transport_electron_phonon_coupling": 0.53, "phonon_energy_below_which_half_of_the_transport_coupling_lies_meV": 9.8, "phonon_energy_below_which_half_of_the_resistivity_at_77K_lies_meV": 9.2}, "structure": {"cell": {"a": 6.883, "b": 4.413, "c": 7.612}, "sites": [["Dy", "4c", 0.014, 0.25, 0.2002], ["Pt", "4c", 0.2783, 0.25, 0.9043], ["Ga", "4c", 0.1749, 0.25, 0.577]], "relaxed_in": "r²SCAN", "starting_structure": "a calculated one from the Materials Project"}, "ground_state": {"method": "r²SCAN", "program": "our DFT code", "energy_above_hull_meV_per_atom": 0, "magnetic_order_without_4f_moments": "none"}, "notes_on_the_results": {"notes": ["In μΩ cm, the resistivity is 1207 times the transport coupling, λ_tr, over the square of the plasma energy in eV, times 0.98 for how fully 300 K excites the phonons, and times 0.98 for the rest: the current favours the states that scatter least, and the bands change within kT of the Fermi level. The rise with temperature and the value at 77 K are by Ziman's formula, which at 77 K lay 10 to 80% above the full Boltzmann equation in our tests.", "The wire is a square one along a, the best of three directions at right angles, whose walls scatter every electron diffusely. Wires in other directions may differ: in our two tests on cubic metals, they gave up to 7% more in NiAl, and about twice as much in ReO₃.", "The remaining notes are on the crystal's structure and ground state.", "Learned potentials relaxed some other structures of this formula and put them higher, and DFT didn't calculate them, so one may still be lower."]}, "run_times": {"this_property": ["Our DFT code, r²SCAN single point (12 atoms, 54 k-points): 14 s on 4 vCPUs (Intel Xeon).", "Our DFT code, r²SCAN single point (12 atoms, 400 k-points): 28 s on 16 vCPUs (Intel Xeon).", "Our DFT code, r²SCAN relaxation (12 atoms, 168 k-points, 3 steps): 16 s on 16 vCPUs (Intel Xeon).", "Our DFT code, r²SCAN DFPT electron–phonon coupling with its ground state, Boltzmann resistivity and Eliashberg equations (12 atoms, 216 k-points, 8-point q-mesh, 4,096-point fine k- and q-mesh): 1.8 h on 60 vCPUs (Intel Xeon).", "Together these used 107 vCPU-hours."]}}